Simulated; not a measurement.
{"formula": "Mg2Cu", "space_group": "Fddd", "property": "optical response and colour of a metal", "method": {"name": "r²SCAN", "program": "dft", "known_error": "In our tests on 21 metals, its reflectance near 633 nm missed the measured one by 4 percentage points in the median, but by 19 to 28 in copper, TiN and AuAl₂, and in an earlier test by 38 in VN."}, "notes": ["The spectrum is that of independent particles, without local fields or spin–orbit coupling. The free electrons' damping isn't calculated, but taken as 0.1 eV. The transitions between bands are smeared by 0.1 eV, and their lifetimes, which would smooth peaks and dips, are left out.", "A reflectance is a flat surface's at normal incidence, and the colour is that of its mirror reflection in daylight. They and ε are means over polarisations. The film is free-standing and has that mean ε, and the sunlight is AM1.5G. The sphere is far smaller than the wavelength, and a value for a range is a mean over photon energy.", "r²SCAN puts the filled d bands of Cu too high, so any transitions from them begin too low, in a true metal by some tenths of an eV.", "The lowest plasmon is taken as the first energy at which ε₁ rises through zero with an ε₂ under 2, or under 5 if that zero is sharp. The strongest peak of energy loss can lie far higher. Over 8 eV ε₁ often grazes zero, so the plasmon can be many eV wide, and another zero could have counted. Its energy hasn't been tested against measurement."], "structure": {"origin_choice": 2, "cell": {"a": 5.199, "b": 8.986, "c": 18.229}, "sites": [["Mg", "16f", 0.125, 0.2903, 0.125], ["Mg", "16g", 0.125, 0.125, 0.5413], ["Cu", "16g", 0.125, 0.125, 0.2516]], "relaxed_in": "r²SCAN", "starting_structure": "a measured one from the Crystallography Open Database"}, "values": {"unscreened_plasma_energy_of_free_electrons_eV": 5.77, "least_unscreened_plasma_energy_over_polarisations_eV": 5.22, "polarisation_of_plasmon_and_onset": "along a", "lowest_plasmon_eV": 11.33, "interband_onset_eV": null, "reflectance_percent": {"450 nm": 82, "550 nm": 87, "633 nm": 87, "650 nm": 87}, "permittivity_at_633_nm": {"ε1": -29, "ε2": 12}, "interband_ε2": {"0.5 eV": 151, "0.75 eV": 91, "1 eV": 56, "1.25 eV": 52, "1.5 eV": 33, "2 eV": 11, "3 eV": 4.5, "5 eV": 2.0}, "plasmonic_quality_−ε1/ε2_at_633_nm": 2.3, "colour_CIELAB": {"L*": 95, "a*": -1, "b*": 3, "C*": 4}, "sunlight_absorbed_by_an_opaque_piece_percent": 16, "daylight_through_a_10_nm_film_percent": 26, "width_of_hyperbolic_range_eV": 0.0, "absorption_of_a_small_sphere_in_water_um2_per_um3": {"400 to 700 nm": 10, "700 to 1350 nm": 1.7}, "mean_interband_ε2_from_800_to_2500_nm": 72}, "ground_state": {"method": "r²SCAN", "program": "dft", "energy_above_hull_meV_per_atom": 0, "magnetic_order": "none"}, "notes_on_the_results": {"notes": ["The free electrons' plasma energy is 5.77 eV (6.3 along a, 5.7 along b and 5.2 along c). The plasmon is given for light polarised along a, where the crystal conducts best. With the transitions between bands, the lowest plasmon lies at 11.33 eV, where that polarisation's ε₁ rises through zero and ε₂, with the free electrons' part, is 0.53.", "For light polarised along a, the ε₂ of the transitions between bands is already over 1 at 0.3 eV, the lowest energy that is looked at, so no onset is given. A clear window, in which it stays under 1 just above the plasmon, is looked for only where the plasmon lies under 5 eV.", "The absorption of a small sphere of it in water has no strong, clear peak between 0.5 and 5 eV, but rises to 247 μm² per μm³ by 5 eV. The sphere's plasmon needs ε₁ near −3.5 and a small ε₂."]}, "run_times": {"this_property": ["r²SCAN single point with independent-particle optics (12 atoms, 300 k-points, 63 empty bands): 33 min on 4 vCPUs (Intel Xeon)."]}}